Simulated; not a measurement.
{"formula": "Ca2La3Si3O13", "space_group": "P6_3/m", "property": "electric field gradients and quadrupole couplings", "method": {"name": "r²SCAN", "program": "dft", "known_error": "In our tests on 74 crystals, none a known magnet or with a U, 83 quadrupole couplings lay typically 10% from the measured ones, but small ones can be far off, and in four salts with nearly degenerate d orbitals Fe's Mössbauer splittings were mostly 1.6 to 3 times too large."}, "notes": ["The gradients are for atoms at rest. Vzz is the tensor's principal value of largest size. A coupling is the size of eQVzz/h, for the isotope's tabulated quadrupole moment Q (Stone, IAEA, INDC(NDS)-0833, 2021). A site's number counts its element's sites in the structure's order.", "The gradients are those of the magnetic state, whose order, uneven filling of the orbitals or slight distortion can give a site a gradient or an asymmetry that the structure's symmetry forbids. Where it makes a site's atoms differ, the largest is given. An NQR line leaves out the hyperfine field of that order, which would split it.", "The remaining notes are on the crystal's structure and ground state.", "Where the moments lie on non-metals, the gap in r²SCAN can be far narrower than a hybrid functional's.", "r²SCAN can choose the wrong magnetic order, or give one to a crystal that really has none."], "caution": "Some of these results are doubtful; see the notes after them.", "structure": {"cell": {"a": 9.677, "c": 7.103}, "sites": [["Ca", "4f", "1/3", "2/3", 0.0023], ["La", "6h", 0.0144, 0.2669, 0.25], ["Si", "6h", 0.4008, 0.3701, 0.25], ["O", "2a", 0, 0, 0.25], ["O", "6h", 0.1598, 0.6674, 0.25], ["O", "6h", 0.5374, 0.1321, 0.25], ["O", "12i", 0.0876, 0.336, 0.5699]], "relaxed_in": "r²SCAN", "starting_structure": "a calculated one from the Alexandria database"}, "values": {"sites": {"Ca": {"Vzz_1e21_V_per_m2": -3.59, "asymmetry": 0.0, "isotope": "43Ca", "quadrupole_coupling_size_MHz": 3.54, "highest_NQR_line_MHz": 0.758}, "La": {"Vzz_1e21_V_per_m2": -14.5, "asymmetry": 0.09, "Vzz_axis": "along c", "isotope": "139La", "quadrupole_coupling_size_MHz": 72.3, "highest_NQR_line_MHz": 15.5}, "Si": {"Vzz_1e21_V_per_m2": 1.41, "asymmetry": 0.86}, "O1": {"Vzz_1e21_V_per_m2": 24.3, "asymmetry": 0.0, "isotope": "17O", "quadrupole_coupling_size_MHz": 15.1, "highest_NQR_line_MHz": 4.52}, "O2": {"Vzz_1e21_V_per_m2": 3.39, "asymmetry": 0.43, "isotope": "17O", "quadrupole_coupling_size_MHz": 2.1, "highest_NQR_line_MHz": 0.609}, "O3": {"Vzz_1e21_V_per_m2": 3.2, "asymmetry": 0.53, "isotope": "17O", "quadrupole_coupling_size_MHz": 1.98, "highest_NQR_line_MHz": 0.566}, "O4": {"Vzz_1e21_V_per_m2": 2.86, "asymmetry": 0.87, "isotope": "17O", "quadrupole_coupling_size_MHz": 1.77, "highest_NQR_line_MHz": 0.479}}}, "ground_state": {"method": "r²SCAN", "program": "dft", "energy_above_hull_meV_per_atom": 57, "magnetic_order": "ferromagnetic", "kind_of_order_is_decided_in_this_method": false}, "notes_on_the_results": {"notes": ["Where the asymmetry is near 1, Vzz's sign and axis say little.", "The remaining notes are on the crystal's structure and ground state.", "The magnetic order is undecided, since the lowest states are too close to rank with confidence."]}, "run_times": {"this_property": ["r²SCAN single point with electric field gradients (42 atoms, 96 k-points, spin-polarised): 42 s on 16 vCPUs (AMD EPYC)."]}}